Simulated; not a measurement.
{"formula": "Sr3GeO5", "space_group": "I4/mcm", "property": "effective masses", "method": {"name": "r²SCAN without spin–orbit coupling or phonons, as the bare bands' conductivity masses, averaged over each edge's carriers at 300 K", "program": "The DFT code and BoltzTraP2 26.3.1", "known_error": "In our tests against HSE06 with spin–orbit coupling, r²SCAN's mean masses were 8% off for the electrons of 12 semiconductors and 13% off for the holes of nine, which were mostly too light."}, "notes": ["A carrier's mass is the harmonic mean over directions.", "The distance to the next band is the least at one k-point, among the states within 0.1 eV of the edge.", "The remaining notes are on the crystal's structure and ground state.", "The gap in r²SCAN is typically 20 to 30% too narrow, by our tests."], "caution": "The crystal's structure or ground state is in some doubt; see the notes after the results.", "structure": {"cell": {"a": 6.882, "c": 11.233}, "sites": [["Sr", "4a", 0, 0, 0.25], ["Sr", "8h", 0.1803, 0.6803, 0], ["Ge", "4b", 0, 0.5, 0.25], ["O", "4c", 0, 0, 0], ["O", "16l", 0.1408, 0.6408, 0.347]], "relaxed_in": "r²SCAN", "starting_structure": "a guess, made by putting other elements into a known structure and scaling its cell"}, "values": {"electron_mass_mₑ": 0.42, "electron_masses_by_direction_mₑ": {"in the ab plane": 0.44, "along c": 0.39}, "electron_density_of_states_mass_mₑ": 0.41, "effective_density_of_conduction_states_at_300_K_per_cm3": 6.7e+18, "conduction_bottom_at": "Γ", "distance_to_the_next_conduction_band_eV": 1.57, "hole_mass_mₑ": 2.0, "hole_masses_by_direction_mₑ": {"in the ab plane": 1.3, "along c": 34}, "hole_density_of_states_mass_mₑ": 10, "effective_density_of_valence_states_at_300_K_per_cm3": 8.2e+20, "valence_top_at": "Γ", "distance_to_the_next_valence_band_eV": 0.0}, "ground_state": {"method": "r²SCAN", "program": "dft", "energy_above_hull_meV_per_atom": 24, "magnetic_order": "none"}, "notes_on_the_results": {"notes": ["Two bands meet at the valence top.", "The remaining notes are on the crystal's structure and ground state.", "Another structure of this formula, one from the Materials Project in space group P4/ncc, lies 18 meV per atom below the crystal."]}, "run_times": {"this_property": ["r²SCAN single point with band energies, 2 runs (18 atoms, 32 k-points): 9 s (bands at 1 k-point) and 17 s (bands at 27 k-points) on 4 vCPUs (AMD EPYC).", "r²SCAN single point with band energies, 5 runs (18 atoms, 32 k-points): from 15 s to 35 s (both of those: bands at 320 k-points) on 16 vCPUs (AMD EPYC), summing to 1.8 min.", "BoltzTraP2, band interpolation and Boltzmann transport (18 atoms, 4 bands, 666 irreducible k-points): 18 s on 4 vCPUs (AMD EPYC).", "Together these used 32 vCPU-minutes."]}}